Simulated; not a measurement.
{"formula": "CH7F5N4Zr", "space_group": "Pnma", "property": "orbital make-up of the electronic states", "method": {"name": "r²SCAN+rVV10, with Löwdin's projections of the states", "program": "our DFT code", "known_error": "In our tests on 61 crystals, our DFT code and VASP agreed within 0.05 eV on a centre and 1 point on a share nine times in ten, but another choice of orbitals often changes a share by 10 to 60% of itself, and typically moves a centre by 0.1 eV, or by 0.3 for an early metal's d and 0.7 for a metal's p."}, "notes": ["Our DFT code projects the states on free atoms' orbitals, made orthogonal by Löwdin's method, and our own script averages over energy, so counts and shares are approximate.", "A shell's centre is the mean energy of the middle 80% of its filled states, over all its element's atoms, and its marks are the means around their 10% and 90% points. Its count includes its share of the bonds, so a formally empty shell has one too.", "What a shell has below the lowest energy that is counted, as in the 2s bands of N, O and F, is left out, so its count can be short.", "Energies are from the valence-band top, and states are counted down to −12 eV. A shell may have gaps between its marks, so its centre is a mean and needn't be a level. Weight in a distant band can pull a mark far out, and the centre too.", "The shares of the highest filled and the lowest empty state are means over any states that are degenerate with them. Those within 0.3 eV can differ, since a flatter band nearby can outweigh that state.", "The rest of the states lies in shells that aren't named, such as most elements' outer s, or in no orbital, as between the atoms. Most metals' empty p shells aren't projected on, so their neighbours' counts and shares take in part of that weight.", "The remaining notes are on the crystal's structure and ground state.", "The gap in r²SCAN+rVV10 is typically 20 to 30% too narrow, by our tests."], "values": {"filled_shells": {"Zr 4d": {"electrons_per_atom": 1.5, "centre_eV": -4.8, "lower_mark_eV": -6.0, "upper_mark_eV": -3.4}, "C 2p": {"electrons_per_atom": 1.8, "centre_eV": -5.84, "lower_mark_eV": -8.7, "upper_mark_eV": -4.0}, "N 2p": {"electrons_per_atom": 4.0, "centre_eV": -4.53, "lower_mark_eV": -9.0, "upper_mark_eV": -0.1}, "H 1s": {"electrons_per_atom": 0.5, "centre_eV": -7.01, "lower_mark_eV": -9.7, "upper_mark_eV": -3.9}, "F 2p": {"electrons_per_atom": 5.6, "centre_eV": -3.67, "lower_mark_eV": -5.4, "upper_mark_eV": -2.7}}, "shares_within_0.3_eV_of_the_valence_band_top_percent": {"N 2p": 94, "H 1s": 4, "F 2p": 1, "the rest": 1}, "shares_within_0.3_eV_of_the_conduction_band_bottom_percent": {"Zr 4d": 83, "F 2p": 14, "H 1s": 1, "the rest": 2}, "shares_of_the_highest_filled_state_percent": {"N 2p": 93, "H 1s": 5, "F 2p": 1, "the rest": 1}, "shares_of_the_lowest_empty_state_percent": {"Zr 4d": 86, "F 2p": 11, "H 1s": 1, "the rest": 2}}, "structure": {"cell": {"a": 6.622, "b": 6.698, "c": 15.903}, "sites": [["Zr", "4c", 0.0704, 0.25, 0.2072], ["C", "4c", 0.1105, 0.25, 0.5546], ["N", "4c", 0.0031, 0.25, 0.6257], ["N", "4c", 0.0156, 0.25, 0.4812], ["N", "4c", 0.2922, 0.25, 0.8781], ["N", "4c", 0.3107, 0.25, 0.5593], ["H", "4c", 0.072, 0.25, 0.6826], ["H", "4c", 0.093, 0.25, 0.4267], ["H", "4c", 0.3777, 0.25, 0.6163], ["H", "4c", 0.3987, 0.25, 0.5071], ["H", "4c", 0.3629, 0.25, 0.0197], ["H", "8d", 0.241, 0.1286, 0.8463], ["F", "4c", 0.0726, 0.25, 0.0832], ["F", "4c", 0.2548, 0.25, 0.3221], ["F", "4c", 0.3798, 0.25, 0.1822], ["F", "8d", 0.0577, 0.5438, 0.2177]], "relaxed_in": "r²SCAN+rVV10", "starting_structure": "a measured one from the Crystallography Open Database"}, "ground_state": {"method": "r²SCAN+rVV10", "program": "our DFT code", "energy_above_hull_meV_per_atom": 76, "magnetic_order": "none"}, "run_times": {"this_property": ["Our DFT code, r²SCAN+rVV10 single point with density of states (72 atoms, 48 k-points, 324-point k-mesh for the density of states): 85 s on 16 vCPUs (AMD EPYC)."]}}